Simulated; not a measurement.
{"formula": "Sr2MgIn3Al4", "space_group": "P-4m2", "property": "relaxed structure and formation energy", "method": {"name": "r²SCAN", "program": "dft", "known_error": "On alloys and other crystals with few anions or none in our tests, it missed measured formation enthalpies by 0.05 eV per atom and volumes by 1.5% on average. Its competing phases and elements may have used any of our builds. Put on one zero, their energies agreed within 0.13 meV per atom in nine of ten, but about one magnetic run in fifty ended in another state."}, "notes": ["A learned potential took the relaxation's first steps, and DFT finished it. No distortion of lower symmetry was looked for, except any that an order of spins or orbitals brings, so the crystal may be unstable against one.", "The hull is built from a list of measured and predicted phases of these elements, in the same method. Most of those were relaxed by a learned potential and then loosely by DFT, which in a few left the potential's cell as it was.", "The states at the Fermi level are averaged over about 0.1 eV.", "A label such as In1 counts that element's sites, in the structure's order.", "Our list of phases has no other structure of this formula, so none was compared."], "values": {"formation_energy_eV_per_atom": -0.299, "energy_above_hull_meV_per_atom": 53, "cohesive_energy_eV_per_atom": 2.99, "band_gap_eV": 0.0, "states_at_fermi_level_per_eV_per_atom": 0.21, "unenhanced_sommerfeld_coefficient_mJ_per_K2_per_mol_of_atoms": 0.5, "density_g_per_cm3": 4.32, "volume_Å3_per_atom": 25.05, "magnetic_order": "none", "dimensions_of_bonding": 3, "is_polar": false, "nearest_neighbours_Å": {"In–Al": 2.69, "Mg–Al": 2.82, "Sr–In": 3.51}, "neighbours": {"Sr": "6 In (4 at 3.51 and 2 at 3.79 Å), 8 Al (4 at 3.53 and 4 at 3.72 Å) and 2 Mg at 3.79 Å", "Mg": "4 Al at 2.82 Å, 4 In at 3.25 Å and 4 Sr at 3.79 Å [distorted cuboctahedron]", "In1": "4 Al at 2.82 Å, 4 Mg at 3.25 Å and 4 Sr at 3.79 Å [distorted cuboctahedron]", "In2": "5 Al (1 at 2.69 and 4 at 2.80 Å) and 4 Sr at 3.51 Å", "Al1 and Al2": "4 In at 2.80 Å, 4 Al at 3.25 Å and 4 Sr at 3.72 Å [distorted cuboctahedron]", "Al3": "3 In (1 at 2.69 and 2 at 2.82 Å), 2 Mg at 2.82 Å and 4 Sr at 3.53 Å"}, "lowest_mixture_of_other_formulas": [{"formula": "SrAl4", "space_group": "I4/mmm", "share_of_atoms": 0.5, "formation_energy_eV_per_atom": -0.26, "structure_is_from": "the Materials Project"}, {"formula": "SrMgIn3", "space_group": "I-4m2", "share_of_atoms": 0.5, "formation_energy_eV_per_atom": -0.444, "structure_is_from": "the Materials Project"}], "energy_above_that_mixture_meV_per_atom": 53}, "structure": {"cell": {"a": 4.596, "c": 11.861}, "sites": [["Sr", "2g", 0, 0.5, 0.2538], ["Mg", "1a", 0, 0, 0], ["In", "1b", 0.5, 0.5, 0], ["In", "2g", 0, 0.5, 0.6349], ["Al", "1c", 0.5, 0.5, 0.5], ["Al", "1d", 0, 0, 0.5], ["Al", "2g", 0, 0.5, 0.8617]], "relaxed_in": "r²SCAN", "before_relaxation": {"source": "a calculated one from the Alexandria database", "space_group": "P-4m2", "cell": {"a": 4.609, "c": 11.966}, "sites": [["Sr", "2g", 0, 0.5, 0.2518], ["Mg", "1a", 0, 0, 0], ["In", "1b", 0.5, 0.5, 0], ["In", "2g", 0, 0.5, 0.6356], ["Al", "1c", 0.5, 0.5, 0.5], ["Al", "1d", 0, 0, 0.5], ["Al", "2g", 0, 0.5, 0.8618]]}}, "notes_on_the_results": {"notes": ["The formation energy is relative to fcc Sr (ferromagnetic in r²SCAN, unlike the real metal; the moments lower that metal by about 8 meV per Sr atom), hcp Mg, tetragonal In and fcc Al.", "No moments survive from a start with parallel spins."]}, "run_times": {"relaxation_and_ground_state": ["The learned potential PET-MAD, first guess at the structure, which DFT may not use (10 atoms): 14 s on 4 vCPUs (AMD EPYC).", "r²SCAN single point, 4 runs (10 atoms): from 13 s (128 k-points, light settings) to 21 s (128 k-points, spin-polarised, light settings) on 4 vCPUs (AMD EPYC), summing to 66 s.", "r²SCAN relaxation (10 atoms, 144 k-points, 5 steps): 24 s on 4 vCPUs (AMD EPYC).", "r²SCAN relaxation (10 atoms, 384 k-points, 5 steps): 17 s on 16 vCPUs (AMD EPYC).", "r²SCAN single point with band energies (10 atoms, 196 k-points, bands at 101 k-points): 9 s on 16 vCPUs (AMD EPYC).", "Together these used 14 vCPU-minutes."]}}